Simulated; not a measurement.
{"formula": "PrCuCd", "space_group": "P-62m", "property": "optical response and colour of a metal", "method": {"name": "r²SCAN", "program": "our DFT code", "known_error": "In our tests on 21 metals, its reflectance near 633 nm missed the measured one by 4 percentage points in the median, but by 19 to 28 in copper, TiN and AuAl₂, and in an earlier test by 38 in VN."}, "notes": ["The spectrum is that of independent particles, without local fields or spin–orbit coupling. The free electrons' damping isn't calculated, but taken as 0.1 eV. The transitions between bands are smeared by 0.1 eV, and their lifetimes, which would smooth peaks and dips, are left out.", "A reflectance is a flat surface's at normal incidence, and the colour is that of its mirror reflection in daylight. They and ε are means over polarisations. The film is free-standing and has that mean ε, and the sunlight is AM1.5G. The sphere is far smaller than the wavelength, and a value for a range is a mean over photon energy. The dip is the lowest clear local minimum from 390 to 750 nm, and its place is only rough.", "r²SCAN puts the filled d bands of Cu too high, so any transitions from them begin too low, in a true metal by some tenths of an eV. The 4f electrons of Pr are held in the core, so every transition from or to them is missing.", "The lowest plasmon is taken as the first energy at which ε₁ rises through zero with an ε₂ under 2, or under 5 if that zero is sharp. The strongest peak of energy loss can lie far higher. Over 8 eV ε₁ often grazes zero, so the plasmon can be many eV wide, and another zero could have counted. Its energy hasn't been tested against measurement.", "The remaining notes are on the crystal's structure and ground state.", "Pr is calculated as trivalent, with its 4f electrons held in the core, so their moment and levels are left out. Its PAW file is pslibrary's, regenerated with an added f projector that was set by agreement with VASP."], "values": {"unscreened_plasma_energy_of_free_electrons_eV": 3.66, "least_unscreened_plasma_energy_over_polarisations_eV": 3.2, "polarisation_of_plasmon_and_onset": "along c", "lowest_plasmon_eV": 11.62, "interband_onset_eV": null, "reflectance_percent": {"450 nm": 51, "550 nm": 58, "633 nm": 56, "650 nm": 55}, "permittivity_at_633_nm": {"ε1": -1.6, "ε2": 20}, "dip_in_reflectance": {"wavelength_nm": 400, "reflectance_percent": 44}, "interband_ε2": {"0.5 eV": 89, "0.75 eV": 50, "1 eV": 35, "1.25 eV": 18, "1.5 eV": 17, "2 eV": 19, "3 eV": 9.1, "5 eV": 6.5}, "plasmonic_quality_−ε1/ε2_at_633_nm": 0.08, "colour_CIELAB": {"L*": 80, "a*": -3, "b*": 6, "C*": 7}, "sunlight_absorbed_by_an_opaque_piece_percent": 39, "daylight_through_a_10_nm_film_percent": 25, "width_of_hyperbolic_range_eV": 0.0, "absorption_of_a_small_sphere_in_water_um2_per_um3": {"400 to 700 nm": 20, "700 to 1350 nm": 6.7}, "mean_interband_ε2_from_800_to_2500_nm": 38}, "structure": {"cell": {"a": 7.597, "c": 4.066}, "sites": [["Pr", "3f", 0.4144, 0, 0], ["Cu", "1a", 0, 0, 0], ["Cu", "2d", "1/3", "2/3", 0.5], ["Cd", "3g", 0.7576, 0, 0.5]], "relaxed_in": "r²SCAN", "starting_structure": "a calculated one from the Materials Project"}, "ground_state": {"method": "r²SCAN", "program": "our DFT code", "energy_above_hull_meV_per_atom": 17, "magnetic_order_without_4f_moments": "none"}, "notes_on_the_results": {"notes": ["The free electrons' plasma energy is 3.66 eV (3.2 across c and 4.4 along c). The plasmon is given for light polarised along c, where the crystal conducts best. That polarisation's ε₁ first rises through zero at 2.78 eV, but with an ε₂ of 7.8 that is too damped to count as a plasmon. The lowest zero that is sharp, or has little loss, is the plasmon at 11.62 eV.", "For light polarised along c, the ε₂ of the transitions between bands is already over 1 at 0.3 eV, the lowest energy that is looked at, so no onset is given. A clear window, in which it stays under 1 just above the plasmon, is looked for only where the plasmon lies under 5 eV.", "At 633 nm, by axis, ε is 1.2 + 21i across c and −7.3 + 16i along c. Depending on the polarisation, it reflects 54% across c and 61% along c, a contrast of 7 points.", "The absorption of a small sphere of it in water has no strong, clear peak between 0.5 and 5 eV, but rises to 83 μm² per μm³ by 5 eV. The sphere's plasmon needs ε₁ near −3.5 and a small ε₂.", "From 2.79 eV to 3.29 eV, ε₁ is negative for one polarisation and positive for another, and that is the widest of several such stretches. But to count as hyperbolic it has to be larger in size than ε₂ in both, and no such range is 0.05 eV wide. Within that stretch it comes nearest at 3.08 eV, where ε is −1.9 + 9.3i across c and 1.7 + 10i along c."]}, "run_times": {"this_property": ["Our DFT code, r²SCAN single point with independent-particle optics (9 atoms, 396 k-points, 73 empty bands): 27 min on 4 vCPUs (AMD EPYC)."]}}